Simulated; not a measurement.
{"formula": "Rb2La2US6", "space_group": "C2/m", "property": "magnetic ground state among collinear orders", "method": {"name": "r²SCAN+rVV10", "program": "dft", "known_error": "On compounds of Ce, Yb and the actinides in our tests, it told rightly whether a magnet has a net moment or is an antiferromagnet in 29 of 41, and gave moments to 30 of 43 that have no magnetic order. Its competing phases and elements may have used any of our builds. Put on one zero, their energies agreed within 0.13 meV per atom in nine of ten, but about one magnetic run in fifty ended in another state."}, "notes": ["The moments are spins alone, and a site's is that within a sphere whose radius is about 0.4 of its atom's shortest bond.", "The values with spin–orbit coupling rest on a further run, with no atom moved and the spins started along c. All the others leave it out. A small change in an actinide's spin doesn't show that the coupling matters little.", "A partly filled 5f shell has several states in r²SCAN, and a calculation can end in one that is up to 0.1 eV per atom above the lowest, with another gap and another ranking of the magnetic orders.", "The moments on uranium are the spins alone, without the orbital moment, which opposes the spin and is usually as large or larger. The real moments on uranium, and their order, may be quite different, or they may vanish.", "The fillings of the 5f orbitals in these states weren't compared, so some of the difference between them may not be a coupling of the spins.", "r²SCAN puts the filled 5f levels of uranium too high and the empty ones too low, so the real gap may be much wider than r²SCAN's.", "With spin–orbit coupling a gap in r²SCAN+rVV10 is usually too narrow, so it needn't be nearer the real one than the gap without."], "caution": "Some of these results are doubtful; see the notes after them.", "values": {"magnetic_order": "antiferromagnetic", "kind_of_order_is_decided_in_this_method": true, "net_moment_μB_per_formula_unit": 0.0, "site_moments_μB": {"U": [1.91, -1.91]}, "with_spin_orbit": {"sizes_of_spin_moments_μB": {"U": 1.77}}, "without_it_on_the_same_k_points": {"sizes_of_spin_moments_μB": {"U": 1.91}}, "list_of_orders": [{"order": "the ground state's order (spins opposed in half of the U–U pairs at 7.25 Å and none at 8.07 Å)", "energy_meV_per_magnetic_atom": -57}, {"order": "spins opposed in half of the U–U pairs at 7.25 Å and all at 8.07 Å", "energy_meV_per_magnetic_atom": -57}, {"order": "parallel spins", "energy_meV_per_magnetic_atom": 0}, {"order": "spins opposed in none of the U–U pairs at 7.25 Å and all at 8.07 Å", "energy_meV_per_magnetic_atom": 0.0}, {"order": "spins opposed in all of the U–U pairs at 7.25 Å and all at 8.07 Å", "energy_meV_per_magnetic_atom": 0.2}]}, "structure": {"cell": {"a": 7.316, "b": 12.582, "c": 8.055, "beta": 107.8}, "sites": [["Rb", "4g", 0, 0.1702, 0], ["La", "4h", 0, 0.3342, 0.5], ["U", "2c", 0, 0, 0.5], ["S", "4i", 0.247, 0, 0.3086], ["S", "8j", 0.2218, 0.1602, 0.6915]], "relaxed_in": "r²SCAN+rVV10", "starting_structure": "a calculated one from the Alexandria database"}, "ground_state": {"method": "r²SCAN+rVV10", "program": "dft", "energy_above_hull_meV_per_atom": 46}, "notes_on_the_results": {"notes": ["By their coarse meshes of k-points, the list's energies can be several meV off.", "Spins are opposed in half of the U–U pairs at 7.28 Å and in all at 7.32 Å. The spins form alternating (110) layers, 6.1 Å apart. With its spins parallel, the net moment is 2.00 μB per formula unit, which counts the spin outside the spheres too.", "This is the lowest state found from seven collinear starts. The list's distances and energies, per U, are from rougher runs with fewer k-points, on the structure relaxed from parallel spins. With the two compared states relaxed and with the full k-points, this state lies 61 meV per U below parallel spins. The list leaves out further states, from +0.2 up.", "In its magnetic order, a distortion strains the crystal by up to 0.2%, which is averaged out in the structure that is given."]}}